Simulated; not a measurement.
{"formula": "CoCrO4H2", "space_group": "P-3m1", "property": "refractive index and optical absorption", "method": {"name": "r²SCAN+U by independent particles, moved to HSE06's gap, without excitons, local fields, phonons or spin–orbit coupling", "program": "dft", "known_error": "In our test on pyrite, in which so large a shift was set by d levels, this method put the edge of absorption over 1 eV too high."}, "notes": ["In a magnet one shift for all transitions is crude, and those within an ion's own shell, which colour many such crystals, are missing. Its magnetic order, with its orbitals, has less symmetry than the given structure, and so adds to any difference between polarisations. Domains, or warmth, would average that part out.", "The onsets share the error of HSE06's gap. In our tests on 44 magnetic insulators of 3d metals, HSE06 missed the measured gap, mostly an edge of absorption, by 0.7 eV on average, and was usually too wide.", "The remaining notes are on the crystal's structure and ground state.", "In our tests on oxides, the gap in r²SCAN with a U missed measured ones by 0.5 eV on average, and was about as often too wide as too narrow.", "r²SCAN+U can choose the wrong magnetic order, or give one to a crystal that really has none."], "caution": "Some of these results are doubtful; see the notes after them.", "structure": {"cell": {"a": 2.911, "c": 8.741}, "sites": [["Co", "1a", 0, 0, 0], ["Cr", "1b", 0, 0, 0.5], ["O", "2d", "1/3", "2/3", 0.1071], ["O", "2d", "1/3", "2/3", 0.3815], ["H", "2d", "1/3", "2/3", 0.2431]], "relaxed_in": "r²SCAN+U (U = 2.3 eV on Co and 1 eV on Cr)", "starting_structure": "a calculated one from the Open Quantum Materials Database"}, "values": {"refractive_index_at_long_wavelengths": 2.1, "electronic_permittivity": 4.41, "refractive_index_at_589_nm": 2.16, "refractive_index_at_589_nm_by_polarisation": {"across c": 2.17, "along c": 2.14}, "birefringence_at_long_wavelengths": 0.034, "birefringence_at_589_nm": 0.038, "abbe_number": 24, "onset_of_direct_absorption_at_1_per_μm_eV": 3.8, "onset_above_band_gap_eV": 0.06, "onset_of_direct_absorption_at_10_per_μm_eV": 4.12, "direct_absorption_at_589_nm_per_μm": 0, "efficiency_of_an_ideal_solar_cell_0.5_μm_thick_by_direct_absorption_percent": 0.3}, "ground_state": {"method": "r²SCAN+U", "program": "dft", "energy_above_hull_meV_per_atom": 24, "magnetic_order": "antiferromagnetic"}, "notes_on_the_results": {"notes": ["The shift to HSE06's gap, of 1.50 eV, is probably set by d or f levels. It would then be false for the other transitions, and this spectrum far from the real one.", "Every transition is moved up by 1.50 eV, which makes the least direct gap 3.77 eV, as in HSE06. The band gap in HSE06 is 3.74 eV, and without phonons nothing is absorbed between the two.", "The transition across r²SCAN+U's least direct gap is weak: its Kane energy 2|p|²/m is 0.03 eV, as a mean over polarisations (0.00 across c and 0.08 along c). The first transition at that point whose mean Kane energy is 1 eV or more lies 2.15 eV higher.", "Some polarisation reaches 1 per μm at 3.77 eV, and at 3.97 eV all of them do, a spread of 0.20 eV. By axis, it is first reached at 3.94 eV across c and 3.77 eV along c.", "Up to 11 eV, the mean ε₂, smoothed by 0.1 eV, has peaks of 1.2 at 4.2 eV, 4.7 at 5.9 eV, 7.0 at 7.6 eV and 5.6 at 8.6 eV.", "The order of its spins splits polarisations that the given structure makes alike, so the spread of the onsets is unsure, and the birefringence may owe something to that order.", "If this gap lies between the filled and the empty d levels of Co, HSE06 may overstate it, since in pyrite it sets such levels over 1 eV farther apart than GW does (Zhang and Jiang, 2021, Front. Chem. 9, 747972). The onsets would then be too high, and the index too low.", "The remaining notes are on the crystal's structure and ground state.", "A non-collinear magnetic order, of which none was calculated, is likely to be lower.", "In its magnetic order, a distortion strains the crystal by up to 0.2% and shifts atoms by up to 0.02 Å, which is averaged out in the structure that is given."]}, "run_times": {"this_property": ["HSE06 single point with band energies (32 atoms, 24 k-points, bands at 8 k-points, spin-polarised): 93 s on 16 vCPUs (Intel Xeon).", "r²SCAN+U single point with independent-particle optics (32 atoms, 240 k-points, 223 bands, k·p interpolation between the k-points, spin-polarised): 4.4 min on 16 vCPUs (Intel Xeon).", "r²SCAN+U single point with independent-particle optics (32 atoms, 240 k-points, 1 k-point for the optics, 81 empty bands, spin-polarised): 3.6 min on 16 vCPUs (Intel Xeon).", "Together these used 2.6 vCPU-hours."]}}